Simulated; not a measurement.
{"formula": "Ba3AuP", "space_group": "P2_1/m", "property": "plasma frequency and Fermi velocity", "method": {"name": "r²SCAN+rVV10", "program": "The DFT code and BoltzTraP2 26.3.1", "known_error": "In our tests on 28 metals, its plasma frequencies missed the measured ones by 13% in the median and were mostly too high, most of all in the magnets Fe and FeSn, at 1.7 and 2.6 times the measured."}, "notes": ["BoltzTraP2 interpolated the bands from 136 irreducible k-points. The sums over the Fermi surface are at 300 K, without spin–orbit coupling. The plasma frequency is Drude's, unscreened. All electrons are taken to have one mean free path λ, which isn't calculated. Correlations that make electrons heavier are left out."], "values": {"plasma_frequency_eV": 1.51, "rms_fermi_velocity_1e5_m_per_s": 2.61, "resistivity_times_mean_free_path_1e-16_ohm_m2": 61.8, "lowest_plasma_frequency_eV": 1.35, "highest_plasma_frequency_eV": 1.64, "resistivity_times_mean_free_path_along_best_axis_1e-16_ohm_m2": 53.1, "resistivity_times_mean_free_path_along_worst_axis_1e-16_ohm_m2": 89.5}, "structure": {"cell": {"a": 8.152, "b": 4.634, "c": 11.537, "beta": 90.84}, "sites": [["Ba", "2e", 0.0791, 0.25, 0.1875], ["Ba", "2e", 0.3979, 0.25, 0.8217], ["Ba", "2e", 0.7702, 0.25, 0.494], ["Au", "2e", 0.4236, 0.25, 0.3329], ["P", "2e", 0.0805, 0.25, 0.6724]], "relaxed_in": "r²SCAN+rVV10", "starting_structure": "a calculated one from the Alexandria database"}, "ground_state": {"method": "r²SCAN+rVV10", "program": "dft", "energy_above_hull_meV_per_atom": 105, "magnetic_order": "none"}, "notes_on_the_results": {"notes": ["The plasma frequency is 1.64 eV at 22° from [10−1], 1.51 along b and 1.35 at 3° from [101], with a root mean square of 1.51. On their own k-mesh, these sums have 0.56 states per eV and atom at the Fermi level.", "The resistivity times λ is 53.1 × 10⁻¹⁶ Ω m² along b, 53.9 at 19° from a and 89.5 at 19° from the normal to the ab plane, with a harmonic mean of 61.8."]}, "run_times": {"this_property": ["r²SCAN+rVV10 single point with band energies, 3 runs (10 atoms, 120 k-points): from 13 s (bands at 52 k-points) to 30 s (bands at 320 k-points) on 16 vCPUs (AMD EPYC), summing to 59 s.", "BoltzTraP2, band interpolation and Boltzmann transport, 2 runs (10 atoms, 6 bands): 2 s (52 irreducible k-points) and 2 s (136 irreducible k-points) on 4 vCPUs (AMD EPYC).", "Together these used 16 vCPU-minutes."]}}